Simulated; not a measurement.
{"property": "adsorption energy", "adsorbate": "CpH", "adsorbate_name": "cyclopentadiene", "adsorbate_formula": "C5H6", "surface": "bare Ir(111)", "series": ["Adsorption of CpH on the close-packed faces of bare metals, changing the metal"], "definition": "The energy of the slab with one adsorbate, less those of the relaxed clean slab and the free adsorbate, so that a negative one means binding. It has no zero-point, thermal or spin–orbit term.", "method": "Plane-wave PAW DFT, with a dipole correction and Gaussian smearing of 0.2 eV, extrapolated to none. r²SCAN+rVV10 relaxed the slabs at a cutoff of 570 eV with a shifted 2×2 mesh, and their energies are single points with a shifted 3×3 mesh. rev-vdW-DF2 and vdW-DF2 each relaxed the lowest structure and its references again, with no search of its own (so a looser form may be lower in it) and with the slab scaled to its own lattice, at 510 eV (570 for vdW-DF2). The free adsorbate is in a box, at Γ with 0.01 eV of smearing, relaxed from a conformer that the learned potential OrbMol chose. The DFT code's cutoffs are the middle of a smooth edge, and its single points have its search for lower electronic states. The slab's runs have no spin.", "slab": "The slab was cut from the bulk crystal, with 4 atomic layers. The lowest 2 are held at the bulk's places. Its cell has 64 Ir, and one adsorbate on one side, which is 0.98 per nm².", "search": "The learned potential PET-MAD with D3 and another learned potential proposed poses from 240 starts and 52 further moves. DFT took a few steps in 3 trials, and went on to relax 1. The search was for the whole molecule, and didn't look for its reactions, whose products may lie much lower. Starts were put in contact, so a barrier may lie between the gas and a structure here.", "known_errors": "Against 16 measured energies of NH₃ and small organic molecules on Cu, Ag, Au and Pt, r²SCAN+rVV10 failed our check. It missed them by 0.22 eV on average (31% of their mean), always binding too strongly, and changes between like cases by 0.22 eV (42%). The other methods' errors in the energies were 11% in rev-vdW-DF2, 34% in vdW-DF2 and 55% in RPBE (4 cases). Against the RPA on its own structures, on Cu, Ru, Mo and TiN, r²SCAN+rVV10 bound molecules more strongly by 0.42 eV on average (44%, in 38 cases), and atoms and radicals by 0.45 eV (12%, in 17). rev-vdW-DF2 did so by 21% and 13%. In 70 random cases, two searches that were at least as thorough as this one differed by over 0.05 eV in five (by up to 1.2 eV, or about 50%), and in a sixth only one of them found a minimum with the molecule whole. So a lower structure is missed in a few per cent or more. In 25 cases, 1.3 to 2 times the area moved the energy by 0.02 eV on average (1%), and 0.19 at most. On ten metallic faces two more held layers moved CO's and O's energies by 0.06 eV on average (2%), and by 0.13 at most. ", "adsorption_energy_eV": {"r²SCAN+rVV10": -2.61, "rev-vdW-DF2": -2.28}, "log10_of_the_desorption_rate_per_s": {"about": "Only an estimate, which takes the binding energy for the barrier. Its prefactor of 1e16 per second is assumed, and could be off by two or three powers of ten. Each 0.1 eV of error in the energy is about another, and r²SCAN+rVV10 mostly binds too strongly, so the true rate is probably higher, and may lie outside the range. A reaction may come first.", "150 °C": {"r²SCAN+rVV10": -15, "range_over_the_functionals": [-15, 5]}, "300 °C": {"r²SCAN+rVV10": -7, "range_over_the_functionals": [-7, 8]}}, "in_r²SCAN+rVV10": {"geometry": {"about": "A bond here is a distance within 0.4 Å of the sum of two covalent radii, or 0.3 Å with H.", "binding": "4 of its C are each bonded to 1 Ir of the surface.", "bonds_to_the_surface": {"adsorbate C (which had bonds to 2 C and 1 H) to surface Ir": {"ang": [2.12, 2.13, 2.17, 2.27], "bond_index_ICOBI": [0.57, 0.62, 0.49, 0.34]}}, "height_of_its_lowest_C_over_the_outermost_Ir_ang": 2.07, "its_most_changed_bonds_free_and_adsorbed_ang": {"C–C": [[1.346, 1.518], [1.346, 1.428], [1.495, 1.531], [1.459, 1.477]]}, "largest_move_in_the_slab_but_for_H_ang": {"Ir": 0.17}, "shortest_distance_to_its_periodic_images_ang": 6.61}, "parts_of_the_energy_eV": {"straining_the_slab": 0.3, "straining_the_adsorbate": 2.4, "joining_the_two_in_those_shapes": -5.31}, "rVV10's_term_within_the_whole_eV": -0.63, "bader_charges_e": {"net_on_the_adsorbate's_atoms": -0.13, "at_its_closest_bonds_before_and_after": {"adsorbate C (which had bonds to 2 C and 1 H)": [-0.04, -0.09], "surface Ir": [-0.07, 0.06]}}, "dipole_of_the_free_adsorbate_debye": 0.54, "work_function_clean_and_covered_eV": [5.63, 4.63], "d_band_centre_of_the_clean_site_from_the_fermi_level_eV": {"Ir": -2.32}, "structure": {"about": "In Å, from the slab's nearest atom, with z along the outward normal.", "cell_ang": [[10.844, 0.0, 0.0], [-5.422, 9.391, 0.0], [0.0, 0.0, 28.0]], "adsorbate": ["C -0.59 0.40 2.00", "C -1.19 1.80 2.06", "C -2.58 1.62 2.67", "C -2.97 0.23 2.22", "C -1.76 -0.51 2.05", "H 0.26 0.17 2.64", "H -0.56 2.54 2.55", "H -2.50 1.61 3.77", "H -3.30 2.40 2.41", "H -3.86 -0.24 2.60", "H -1.65 -1.56 2.29"], "nearest_atoms_of_the_slab": ["Ir 0.00 0.00 0.00", "Ir -1.37 2.34 0.01", "Ir -2.80 -0.04 0.08", "Ir -1.39 -2.41 -0.10", "Ir -4.12 2.34 -0.10", "Ir -5.49 -0.04 -0.09", "Ir 1.36 2.34 -0.10", "Ir -2.74 4.68 -0.09", "Ir -0.03 4.68 -0.09", "Ir -4.12 -2.40 -0.09", "Ir 2.68 -0.03 -0.09", "Ir 1.34 -2.38 -0.08"]}}, "as_the_other_functionals_relaxed_it": {"rev-vdW-DF2": {"lattice_longer_by_percent": 0.6, "bond_from_its_C_to_Ir_ang": 2.14}, "vdW-DF2": {"lattice_longer_by_percent": 4.0, "bond_from_its_C_to_Ir_ang": 2.19}}, "orbital_levels_from_the_vacuum_eV": {"about": "An empty level within 1.2 eV of the vacuum is left out.", "r²SCAN+rVV10": {"free_adsorbate": {"highest_filled": -5.47, "lowest_empty": -1.32}}}, "runs_below": "They are those on the slab with its adsorbate, and any that ran out of memory. The references' had like inputs, and are left out with their warnings. The first steps were stopped after six on purpose, which the DFT code can call a failure.", "run_times": ["relaxations with a learned potential, and not DFT (75 atoms): 21 s on one shared H100.", "search for poses with the learned potential PET-MAD-S 1.6.0 and D3 (75 atoms): 896 s on 16 vCPUs (AMD EPYC).", "r²SCAN+rVV10 first steps from several poses in the DFT code (75 atoms): 817 s on 8 vCPUs (AMD EPYC).", "r²SCAN+rVV10 single point (75 atoms): 878 s on 8 vCPUs (AMD EPYC).", "rev-vdW-DF2 relaxation (75 atoms): 158 s on 8 vCPUs (AMD EPYC).", "rev-vdW-DF2 single point (75 atoms): 133 s on 8 vCPUs (AMD EPYC).", "vdW-DF2 relaxation (75 atoms): 362 s on 8 vCPUs (AMD EPYC).", "vdW-DF2 single point (75 atoms): 149 s on 8 vCPUs (AMD EPYC)."]}